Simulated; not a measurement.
{"formula": "Ca2NiPd3As4", "space_group": "P-4m2", "property": "electric field gradients and quadrupole couplings", "method": {"name": "r²SCAN", "program": "our DFT code", "known_error": "In our tests on 74 crystals, 83 quadrupole couplings of various elements lay typically 10% from the measured ones, and within 25% four times in five, though small ones can be far off."}, "notes": ["The gradients are for atoms at rest. Vzz is the tensor's principal value of largest size. A coupling is the size of eQVzz/h, for the isotope's tabulated quadrupole moment Q (Stone, IAEA, INDC(NDS)-0833, 2021). A site's number counts its element's sites in the structure's order.", "The gradient at Ni is less sure than the known error says. In our repeats of gradients over 0.3 × 10²¹ V/m² that passed our other checks, our DFT code's and VASP's sizes differed by over a quarter at 17 of 48 sites of Ni and 12 of 44 of Ir, against 4% of all others."], "caution": "Some of these results are doubtful; see the notes after them.", "structure": {"cell": {"a": 4.263, "c": 10.185}, "sites": [["Ca", "2g", 0, 0.5, 0.2431], ["Ni", "1a", 0, 0, 0], ["Pd", "1b", 0.5, 0.5, 0], ["Pd", "2g", 0, 0.5, 0.6342], ["As", "1c", 0.5, 0.5, 0.5], ["As", "1d", 0, 0, 0.5], ["As", "2g", 0, 0.5, 0.8745]], "relaxed_in": "r²SCAN", "starting_structure": "a calculated one from the Alexandria database"}, "values": {"sites": {"Ca": {"Vzz_1e21_V_per_m2": 0.6, "asymmetry": 0.03, "isotope": "43Ca", "quadrupole_coupling_size_MHz": 0.595, "highest_NQR_line_MHz": 0.128}, "Ni": {"Vzz_1e21_V_per_m2": -0.29, "asymmetry": 0.0, "isotope": "61Ni", "quadrupole_coupling_size_MHz": 1.14, "highest_NQR_line_MHz": 0.57}, "Pd1": {"Vzz_1e21_V_per_m2": null}, "Pd2": {"Vzz_1e21_V_per_m2": null}, "As1": {"Vzz_1e21_V_per_m2": -10.9, "asymmetry": 0.0, "Vzz_axis": "along c", "isotope": "75As", "quadrupole_coupling_size_MHz": 82.2, "highest_NQR_line_MHz": 41.1}, "As2": {"Vzz_1e21_V_per_m2": -11.4, "asymmetry": 0.0, "Vzz_axis": "along c", "isotope": "75As", "quadrupole_coupling_size_MHz": 85.5, "highest_NQR_line_MHz": 42.7}, "As3": {"Vzz_1e21_V_per_m2": -1.67, "asymmetry": 0.2, "Vzz_axis": "at right angles to c", "isotope": "75As", "quadrupole_coupling_size_MHz": 12.6, "highest_NQR_line_MHz": 6.34}}}, "ground_state": {"method": "r²SCAN", "program": "our DFT code", "energy_above_hull_meV_per_atom": 66, "magnetic_order": "none"}, "notes_on_the_results": {"notes": ["In 10²¹ V/m², Vzz comes out as +1.77 (asymmetry 0.00) at Pd1 and −2.89 (asymmetry 0.08) at Pd2. That isn't given as a value, since it's what is left of large parts that cancel, on which our codes have disagreed.", "By Löwdin's projections, As1's p orbital along the axis of Vzz holds 1.34 electrons, and the two across it 1.10 each on average; As2's p orbital along the axis of Vzz holds 1.34 electrons, and the two across it 1.10 each on average; As3's p orbital along the axis of Vzz holds 1.34 electrons, and the two across it 1.28 each on average. These counts move charge from anions to cations, so they compare only between sites with like neighbours, and to about 0.03 electron. In our tests such counts followed large changes of a gradient, but not always those of about 10%.", "At Ca and Ni, a coarser mesh of k-points may change the gradient by up to a quarter, or by 0.04 × 10²¹ V/m² where it is small."]}, "run_times": {"this_property": ["Our DFT code, r²SCAN single point with electric field gradients (10 atoms, 2,250 k-points): 37 s on 16 vCPUs (AMD EPYC).", "Our DFT code, r²SCAN single point with electric field gradients (10 atoms, 968 k-points): 65 s on 4 vCPUs (AMD EPYC).", "Our DFT code, r²SCAN single point (10 atoms, 486 k-points): 52 s on 4 vCPUs (AMD EPYC).", "Together these used 18 vCPU-minutes."]}}